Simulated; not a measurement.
{"formula": "CuVO3", "space_group": "Im-3", "property": "magnetic ordering temperature, exchange couplings and magnons", "method": {"name": "r²SCAN linear response, with a classical Monte Carlo", "program": "The DFT code and UppASD 6.0.2"}, "notes": ["The spins are turned slightly, with all the electrons free to relax, and the energy is mapped on E = −Σ J e·e over pairs of unit vectors, so a positive J favours parallel spins.", "The Curie–Weiss temperature is much rougher than an ordering temperature, and can have the wrong sign where couplings compete.", "A coupling's neighbours are the number of such pairs that an atom of its first site has, on average.", "An element's sites are numbered as they come in the structure.", "The remaining notes are on the crystal's structure and ground state.", "A real form can lie above another if it is made at high pressure or temperature. DFT can also misrank two forms, as r²SCAN puts rutile above anatase, and hcp Co above bcc.", "r²SCAN binds monovalent Cu in oxides too weakly against divalent Cu and the metal, by about 0.1 eV for each Cu atom in our test against measurement. So it makes Cu₂O unstable against CuO and Cu, though the real one is stable.", "Without a U, r²SCAN can turn an insulating oxide or halide with moments into a metal.", "r²SCAN can give a metal moments that are too large, or that the real one lacks, and can choose the wrong order."], "caution": "Some of these results are doubtful; see the notes after them.", "values": {"curie_temperature_K": 310, "mean_field_temperature_K": 377, "curie_weiss_temperature_K": 377, "model_keeps_the_order": true, "magnon_bandwidth_meV": 475, "mean_spins_by_hirshfeld_partitioning_μB": {"V": 0.64}, "chief_couplings": [{"pair": "V–V", "distance_Å": 3.61, "neighbours": 6, "J_meV": 11.8}, {"pair": "V–V", "distance_Å": 5.1, "neighbours": 6, "J_meV": 1.7}, {"pair": "V–V", "distance_Å": 5.1, "neighbours": 6, "J_meV": 1.2}, {"pair": "V–V", "distance_Å": 6.25, "neighbours": 6, "J_meV": -0.49}, {"pair": "V–V", "distance_Å": 6.25, "neighbours": 2, "J_meV": -0.21}, {"pair": "V–V", "distance_Å": 8.07, "neighbours": 24, "J_meV": 0.37}]}, "measured": ["Measured on CuVO3 (α): Curie-Weiss temperature -154 K.", "Measured on CuVO3 (CuVO3 I, triclinic distorted ilmenite, P-1): Curie-Weiss temperature -41 K (dc susceptibility)."], "structure": {"cell": {"a": 7.217}, "sites": [["Cu", "2a", 0, 0, 0], ["Cu", "6b", 0, 0.5, 0.5], ["V", "8c", 0.25, 0.25, 0.25], ["O", "24g", 0, 0.1847, 0.3023]], "relaxed_in": "r²SCAN", "starting_structure": "a calculated one from the Materials Project"}, "ground_state": {"method": "r²SCAN", "program": "dft", "energy_above_hull_meV_per_atom": 75, "magnetic_order": "ferrimagnetic"}, "notes_on_the_results": {"notes": ["An oxide or a halide without a gap is often a false metal, whose couplings can be far from the real crystal's.", "In this calculation it is a metal. The moments on Cu1 (0.14 μB) and Cu2 (0.47 μB) count as induced, and not as spins. Induced moments are by Hirshfeld's partitioning. The spins of V are given the atoms' own moments, by Hirshfeld's partitioning, since the DFT code's figure for the moment that turns with each is much smaller, or of the other sign. The magnons depend on that choice, and are rough.", "All of one atom's couplings add up to: V +97.4 meV. The model fades them out between 12 and 24 Å, and each sum is of the faded ones, though the chief couplings are given whole.", "In the model this order is stable against every small turn, so no spiral, canting or other order lies lower.", "Moments this small change their size as they turn, which the model leaves out, so the temperatures may be wrong by a factor of two or more.", "The magnons are from linear spin-wave theory without anisotropy, and no stiffness is given for the long waves, since it would rest on the net moment, and these spins don't add up to the crystal's. The higher magnons would be broadened by the electrons' spin flips. The model holds these small moments at a fixed size, so its magnons may be far off.", "The response is on a k-mesh of 512 points, with a smearing of 0.1 eV.", "A metal's distant couplings converge slowly. In our test on 142 metals of up to 16 atoms, by the force theorem, a k-mesh 1.5 times as fine, with the couplings faded out by 36 Å, changed the mean-field temperature by a median 1%. It changed those stiffnesses and magnon speeds that we would give as values by a median 3%, and one in ten by over 14%, and it reversed the order's stability against small turns in 9 of the metals.", "The remaining notes are on the crystal's structure and ground state.", "The crystal lies 75 meV per atom above another structure of this formula, one from the Materials Project in space group R-3."]}, "run_times": {"this_property": ["r²SCAN single point (20 atoms, 5×5×5 k-mesh, spin-polarised, light settings): 19 s on 4 vCPUs (AMD EPYC).", "r²SCAN single point with exchange couplings (20 atoms, 8×8×8 k-mesh, spin-polarised): 25 min on 8 vCPUs (Intel Xeon).", "UppASD, classical Heisenberg Monte Carlo temperature scan with the model's ground state and spin waves (4 spins and 2,472 couplings per cell, supercells of some thousands of spins): 10 min on 2 vCPUs (AMD EPYC).", "Together these used 3.7 vCPU-hours."]}}